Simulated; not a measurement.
{"formula": "Ba2CuAl", "space_group": "R3m", "property": "electric field gradients and quadrupole couplings", "method": {"name": "r²SCAN+rVV10", "program": "dft", "known_error": "In our tests on 74 crystals, none a known magnet or with a U, 83 quadrupole couplings lay typically 10% from the measured ones, but small ones can be far off, and in four salts with nearly degenerate d orbitals Fe's Mössbauer splittings were mostly 1.6 to 3 times too large."}, "notes": ["The gradients are for atoms at rest. Vzz is the tensor's principal value of largest size. A coupling is the size of eQVzz/h, for the isotope's tabulated quadrupole moment Q (Stone, IAEA, INDC(NDS)-0833, 2021). A site's number counts its element's sites in the structure's order.", "The gradients are those of the magnetic state, whose order, uneven filling of the orbitals or slight distortion can give a site a gradient or an asymmetry that the structure's symmetry forbids. Where it makes a site's atoms differ, the largest is given. An NQR line leaves out the hyperfine field of that order, which would split it."], "caution": "Some of these results are doubtful; see the notes after them.", "structure": {"cell": {"a": 4.501, "c": 26.277}, "sites": [["Ba", "3a", 0, 0, 0], ["Ba", "3a", 0, 0, 0.1683], ["Cu", "3a", 0, 0, 0.4175], ["Al", "3a", 0, 0, 0.751]], "relaxed_in": "r²SCAN+rVV10", "starting_structure": "a calculated one from the Alexandria database"}, "values": {"sites": {"Ba1": {"Vzz_1e21_V_per_m2": -3.6, "asymmetry": 0.0, "isotope": "137Ba", "quadrupole_coupling_size_MHz": 20.5, "highest_NQR_line_MHz": 10.3}, "Ba2": {"Vzz_1e21_V_per_m2": -3.22, "asymmetry": 0.0, "isotope": "137Ba", "quadrupole_coupling_size_MHz": 18.4, "highest_NQR_line_MHz": 9.18}, "Cu": {"Vzz_1e21_V_per_m2": 5.56, "asymmetry": 0.0, "Vzz_axis": "along c", "isotope": "63Cu", "quadrupole_coupling_size_MHz": 29.6, "highest_NQR_line_MHz": 14.8}, "Al": {"Vzz_1e21_V_per_m2": 0.95, "asymmetry": 0.0, "isotope": "27Al", "quadrupole_coupling_size_MHz": 3.36, "highest_NQR_line_MHz": 1.01}}}, "ground_state": {"method": "r²SCAN+rVV10", "program": "dft", "energy_above_hull_meV_per_atom": 77, "magnetic_order": "ferromagnetic", "kind_of_order_is_decided_in_this_method": false}, "notes_on_the_results": {"notes": ["By Löwdin's projections, Cu's d orbitals hold 9.73 electrons, and dxy + dx²−y² − (dxz + dyz)/2 − dz² is −0.03, with z along the axis of Vzz. These counts move charge from anions to cations, so they compare only between sites with like neighbours, and to about 0.03 electron. A positive imbalance makes Vzz more positive, but uneven p orbitals, which aren't counted, often outweigh it.", "At Ba1, Ba2 and Al, a coarser mesh of k-points may change the gradient by up to a quarter, or by 0.04 × 10²¹ V/m² where it is small.", "The remaining notes are on the crystal's structure and ground state.", "The magnetic order is undecided, since no order with opposed spins was tried. DFT often gives a metal weak moments that the real one lacks, so this one's may not be real."]}, "run_times": {"this_property": ["r²SCAN+rVV10 single point with electric field gradients, 2 runs (4 atoms, spin-polarised): 72 s (2,916 k-points) and 2.8 min (8,000 k-points) on 16 vCPUs (AMD EPYC).", "r²SCAN+rVV10 single point (4 atoms, 1,350 k-points, spin-polarised): 53 s on 16 vCPUs (AMD EPYC).", "Together these used 78 vCPU-minutes."]}}